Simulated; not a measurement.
{"formula": "SiBiP", "space_group": "P3m1", "property": "phonon spectrum", "method": {"name": "harmonic phonons by finite displacements in r²SCAN+rVV10", "program": "Our DFT code for the forces and phonopy 4.13 for the interpolation, with our own scripts for the force constants and sums", "known_error": "In our tests of r²SCAN, 11 of 136 crystals with a measured structure had an imaginary mode, and in 7 crystals whose lowest mode was at 20i to 73i cm⁻¹, VASP's lay within 9 cm⁻¹ of it."}, "notes": ["The force constants are from frozen waves at 4 distinct wavevectors, on a superlattice that is at least 6 Å across. The softest waves were calculated again with more k-points.", "The electrons are smeared by 0.15 eV, which weakens any anomaly that comes from the Fermi surface.", "The zone's boundary is listed only where a wave doubles the cell.", "In a metal an imaginary mode can depend on the functional: in our test on a compound without moments, one of about 70i cm⁻¹ in r²SCAN was a real 75 in PBEsol.", "The k-points can move a metal's low modes far: in our tests a denser mesh raised one by half in one metal, and made a large imaginary one real in another.", "The dispersion's lines are in the reciprocal axes of the conventional cell, and run from Γ up to the wave that doubles the primitive cell. A point with * is interpolated, which is least sure for the lowest branches, and can make a real mode imaginary. On a superlattice under 10 Å across, a low mode with * can be off by half or more, as one was in our test of HfVGe.", "A negative frequency is an imaginary one.", "The vibrations are calculated without spin–orbit coupling, which can shift them with such heavy atoms."], "caution": "Some of these results are doubtful; see the notes after them.", "structure": {"cell": {"a": 3.464, "c": 7.146}, "sites": [["Si", "1a", 0, 0, 0], ["Bi", "1a", 0, 0, 0.38], ["P", "1b", "1/3", "2/3", 0.855]], "relaxed_in": "r²SCAN+rVV10", "starting_structure": "a calculated one from the Alexandria database"}, "values": {"has_imaginary_modes": true, "most_imaginary_frequency_cm-1": -40, "most_imaginary_at": "M", "highest_frequency_cm-1": 493, "optical_frequencies_at_gamma_cm-1": [64, 64, 185, 485, 485, 488], "frequencies_at_zone_boundary_cm-1": {"M": [-40, 32, 64, 145, 200, 252, 453, 459, 479], "L": [-40, 29, 68, 147, 198, 252, 453, 458, 481], "A": [11, 11, 45, 67, 67, 184, 485, 485, 488]}, "dispersion_cm-1": {"(ζ, 0, 0)": {"ζ = 0": [0, 0, 0, 64, 64, 185, 485, 485, 488], "ζ = 1/8*": [-2, 14, 27, 78, 118, 185, 478, 482, 490], "ζ = 1/4*": [-24, 25, 41, 108, 177, 206, 458, 473, 492], "ζ = 3/8*": [-36, 30, 57, 135, 190, 245, 448, 463, 487], "ζ = 1/2": [-40, 32, 64, 145, 200, 252, 453, 459, 479]}, "(ζ, ζ, 0)": {"ζ = 0": [0, 0, 0, 64, 64, 185, 485, 485, 488], "ζ = 1/6*": [-25, 25, 45, 139, 178, 212, 453, 474, 487], "ζ = 1/4*": [-31, 18, 59, 175, 210, 233, 448, 464, 474], "ζ = 1/3*": [-24, -17, 63, 175, 231, 244, 441, 461, 471], "ζ = 1/2": [-40, 32, 64, 145, 200, 252, 453, 459, 479]}, "(0, 0, ζ)": {"ζ = 0": [0, 0, 0, 64, 64, 185, 485, 485, 488], "ζ = 1/8*": [5, 5, 17, 65, 65, 185, 485, 485, 488], "ζ = 1/4*": [8, 8, 32, 66, 66, 185, 485, 485, 488], "ζ = 3/8*": [11, 11, 42, 67, 67, 184, 485, 485, 488], "ζ = 1/2": [11, 11, 45, 67, 67, 184, 485, 485, 488]}}, "density_of_states": {"bin_width_cm-1": 25, "percent_of_modes": [7, 8, 9, 1, 2, 4, 6, 9, 4, 7, 1, 0, 0, 0, 0, 0, 0, 5, 16, 12], "percent_imaginary": 10.7}, "mean_frequency_cm-1": null, "zero_point_energy_meV_per_atom": null, "vibrational_entropy_J_per_K_mol_atoms": null, "isochoric_heat_capacity_J_per_K_mol_atoms": null}, "ground_state": {"method": "r²SCAN+rVV10", "program": "our DFT code", "energy_above_hull_meV_per_atom": 46, "magnetic_order": "none"}, "notes_on_the_results": {"notes": ["There are imaginary modes at 2 of the 4 wavevectors that were calculated. The lowest calculated mode is 40i cm⁻¹ at M. It has 99% of its kinetic energy on Bi, and moves the atoms mostly perpendicular to c. Bi moves furthest. So the crystal, as calculated, would distort at 0 K, unless zero-point motion prevents it. Heat can make such a structure stable, which harmonic phonons can't show.", "The sums over the modes don't count as values, since they need every mode to be real. With every imaginary mode, which is 10.7% of all, taken as a real one of the same size, the sums over the zone give a mean frequency of 229 cm⁻¹, a zero-point energy of 42.6 meV per atom, and at 298 K an entropy of 37.2 and a heat capacity of 21.6 J/(K·mol of atoms). The lowest gap in the spectrum runs from 252 to 441 cm⁻¹.", "The remaining notes are on the crystal's structure and ground state.", "The crystal's relaxation began in space group P1 with 3 atoms in the primitive cell, and ended within 0.03 Å of the higher symmetry of space group P3m1."]}, "run_times": {"this_property": ["Our DFT code, r²SCAN+rVV10 single point, 2 runs (3 atoms): 20 s (2,400 k-points) and 48 s (4,608 k-points) on 4 vCPUs (AMD EPYC).", "Our DFT code, r²SCAN+rVV10 single point, 36 runs: from 13 s (3 atoms, 2,400 k-points) to 51 s (6 atoms, 2,304 k-points) on 16 vCPUs (AMD EPYC), summing to 17 min.", "phonopy, phonon spectrum and thermal properties from given force constants (3 atoms): 2 s on 4 vCPUs (AMD EPYC).", "phonopy, phonon density of states from given force constants (3 atoms): 1 s on 4 vCPUs (AMD EPYC).", "phonopy, phonon dispersion from given force constants (3 atoms): 1 s on 4 vCPUs (AMD EPYC).", "Together these used 4.5 vCPU-hours."]}}